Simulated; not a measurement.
{"formula": "ScRuGa2", "space_group": "Fm-3m", "property": "Bader charges", "method": {"name": "r²SCAN, with Bader's analysis of the density", "program": "our DFT code", "known_error": "In our tests on over 100 crystals, our DFT code's and VASP's mean charges of an element differed by 0.01 e in the median, and by about 0.3 e at most, in perchlorates, where our DFT code's match a calculation with all the electrons."}, "notes": ["A Bader charge is not an oxidation state: in a salt it's usually smaller, and in an alloy it also counts how the atoms share the space.", "Our own script averages the atoms' charges, and gives any maximum of the density on a bond between two like atoms of a non-metal or metalloid to those atoms.", "Electrons between the atoms, as in an electride, count as an atom's unless the density has a maximum there."], "structure": {"cell": {"a": 6.252}, "sites": [["Sc", "4a", 0, 0, 0], ["Ru", "4b", 0.5, 0.5, 0.5], ["Ga", "8c", 0.25, 0.25, 0.25]], "relaxed_in": "r²SCAN", "starting_structure": "a calculated one from the Alexandria database"}, "values": {"mean_charges_e": {"Sc": 1.45, "Ru": -1.07, "Ga": -0.19}, "mean_basin_volumes_Å3": {"Sc": 10.3, "Ru": 20.2, "Ga": 15.3}}, "ground_state": {"method": "r²SCAN", "program": "our DFT code", "energy_above_hull_meV_per_atom": 74, "magnetic_order": "none"}, "notes_on_the_results": {"notes": ["The remaining notes are on the crystal's structure and ground state.", "Another structure of this formula, one from Alexandria in space group P2_1/m, lies 51 meV per atom below the crystal."]}, "run_times": {"this_property": ["Our DFT code, r²SCAN single point with Bader charges (4 atoms, 15×15×15 k-mesh): 8 s on 4 vCPUs (Intel Xeon)."]}}